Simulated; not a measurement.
{"formula": "BaYb2CoO5", "space_group": "Pnma", "property": "relaxed structure and formation energy", "method": {"name": "r²SCAN+U (U = 2.3 eV on Co)", "program": "our DFT code", "known_error": "On oxides and halides with a U in our tests, it missed measured formation enthalpies by 0.03 eV per atom and volumes by 1% on average."}, "notes": ["A learned potential took the relaxation's first steps, and DFT finished it. No distortion of lower symmetry was looked for, except any that an order of spins or orbitals brings, so the crystal may be unstable against one.", "The values with spin–orbit coupling rest on a further run, with no atom moved and the spins started along c. All the others leave it out. In our tests on six compounds, our DFT code and VASP differed by 0.01 eV per atom on average in the coupling's effect on the formation energy.", "The hull is built from a list of measured and predicted phases of these elements, in the same method. Most of those were relaxed by a learned potential and then loosely by DFT, which in a few left the potential's cell as it was.", "The energies of the metals with a U, and of O₂, F₂ and Cl₂, each have a shift that is fitted to measured formation enthalpies.", "A label such as Yb1 counts that element's sites, in the structure's order.", "The formation energy is relative to bcc Ba, fcc Yb, Co's fitted energy and O₂'s fitted energy.", "r²SCAN binds trivalent Yb too weakly, by about 0.6 eV for each Yb atom beyond its usual error, and divalent YbCl₂ by 0.4, in our tests against measurement. It also puts Yb's filled 4f levels too high, which narrows the gap of a compound of divalent Yb or closes it.", "Beside the open 4f shell of trivalent Ce, Eu or Yb, the gap in r²SCAN+U usually opens at the 4f levels, and was 4 to 8 times too narrow in our tests on five oxides.", "r²SCAN+U can choose the wrong magnetic order, or give one to a crystal that really has none."], "caution": "Some of these results are doubtful; see the notes after them.", "values": {"formation_energy_eV_per_atom": -2.918, "energy_above_hull_meV_per_atom": 0, "band_gap_eV": 0.15, "gap_is_direct": false, "least_direct_gap_eV": 0.44, "density_g_per_cm3": 8.59, "volume_Å3_per_atom": 13.37, "magnetic_order": "ferrimagnetic", "kind_of_order_is_decided_in_this_method": false, "net_moment_μB_per_formula_unit": 3.0, "formation_energy_with_spin_orbit_eV_per_atom": -2.944, "band_gap_with_spin_orbit_eV": 0.18, "dimensions_of_bonding": 3, "is_polar": false, "nearest_neighbours_Å": {"Co–O": 1.99, "Yb–O": 2.26, "Ba–O": 2.67}, "neighbours": {"Ba": "11 O at 2.67 to 3.20 Å", "Yb1": "7 O (2 at 2.28, 3 at 2.29 and 2 at 2.35 Å)", "Yb2": "7 O at 2.26 to 2.36 Å and 1 Co at 2.99 Å", "Co": "5 O (2 at 1.99, 1 at 2.05 and 2 at 2.08 Å) and 2 Yb at 2.79 and 2.99 Å [CoO₅ square pyramid]", "O1": "1 Co at 2.05 Å, 2 Yb at 2.28 and 2.29 Å and 3 Ba (1 at 2.67 and 2 at 2.82 Å)", "O2 and O3": "1 Co at 1.99 to 2.08 Å, 3 Yb at 2.26 to 2.36 Å and 2 Ba at 2.92 to 3.20 Å"}, "shortest_distances_of_other_pairs_Å": {"Ba–Co": 3.22, "Yb–Yb": 3.27, "Ba–Yb": 3.45, "Ba–Ba": 3.85}, "lowest_mixture_of_other_formulas": [{"formula": "Yb2O3", "space_group": "Ia-3", "share_of_atoms": 0.556, "formation_energy_eV_per_atom": -3.558, "structure_is_from": "the Materials Project"}, {"formula": "BaCoO2", "space_group": "P3_121", "share_of_atoms": 0.444, "formation_energy_eV_per_atom": -2.089, "structure_is_from": "the Materials Project"}], "energy_above_that_mixture_meV_per_atom": -13}, "measured": ["Measured at an unlisted temperature: a = 12.138 Å, b = 5.662 Å and c = 7.004 Å (Zeitschrift für anorganische und allgemeine Chemie 574, 172, 1989; COD 2002427). The relaxed volume is the same. In the measured cell, the relaxed fractional coordinates put every atom within 0.05 Å of its measured place.", "Measured: volume 13.37 Å³/atom (diffraction).", "Measured: volume 13.40 Å³/atom (diffraction)."], "structure": {"cell": {"a": 12.169, "b": 5.638, "c": 7.015}, "sites": [["Ba", "4c", 0.0996, 0.25, 0.0711], ["Yb", "4c", 0.2104, 0.25, 0.6186], ["Yb", "4c", 0.4266, 0.25, 0.8963], ["Co", "4c", 0.3456, 0.25, 0.2982], ["O", "4c", 0.3971, 0.25, 0.5758], ["O", "8d", 0.0662, 0.5015, 0.666], ["O", "8d", 0.2257, 0.5009, 0.3627]], "relaxed_in": "r²SCAN+U (U = 2.3 eV on Co)", "before_relaxation": {"source": "a measured one from the Crystallography Open Database", "space_group": "Pnma", "cell": {"a": 12.138, "b": 5.662, "c": 7.004}, "sites": [["Ba", "4c", 0.0992, 0.25, 0.0764], ["Yb", "4c", 0.2087, 0.25, 0.6215], ["Yb", "4c", 0.4257, 0.25, 0.8995], ["Co", "4c", 0.3467, 0.25, 0.3034], ["O", "4c", 0.398, 0.25, 0.572], ["O", "8d", 0.063, 0.507, 0.667], ["O", "8d", 0.225, 0.503, 0.363]]}}, "notes_on_the_results": {"notes": ["Through its 11 O, Ba shares faces with 2 Ba, 6 Yb and 3 Co, edges with 3 Yb and 1 Co, and corners with 6 Ba and 5 Yb. Through its 7 O, Yb1 shares faces with 3 Ba, 1 Yb and 1 Co, edges with 1 Ba, 3 Yb and 2 Co, and corners with 3 Ba and 4 Yb. Through its 7 O, Yb2 shares faces with 3 Ba and 1 Yb, edges with 2 Ba, 5 Yb and 1 Co, and corners with 2 Ba and 5 Co. Through its 5 O, Co shares faces with 3 Ba and 1 Yb, edges with 1 Ba and 3 Yb, and corners with 5 Yb.", "Learned potentials relaxed some other structures of this formula and put them higher, and DFT didn't calculate them, so one may still be lower. The nearest is in space group Immm, and is estimated to lie about 15 meV per atom higher.", "The relaxed crystal is itself among the listed phases, one from the Materials Project, and the Materials Project or the COD lists a sample in its space group.", "The magnetic order is undecided, since the lowest states are too close to rank with confidence.", "Occupations of the d shells' natural orbitals, out of 1 for each spin, with U = 2.3 eV on Co: Co, majority 1.00, 0.99 × 2, 0.98 × 2 and minority 0.99, 0.97, 0.19, 0.11, 0.06.", "The electrons with a U may settle in several states, and this is the lowest that a search found in this cell.", "The band gap runs from the top of the valence bands at the zone-boundary point k = (0, 0.5, 0) in the majority spin to the bottom of the conduction bands at a point near k = (0, 0.21, 0) in the other. The least direct gap within one spin lies at the zone-boundary point k = (0, 0.5, 0). Here k is in the reciprocal axes of the conventional cell.", "Spin–orbit coupling changes the gap by at most a third, and on average narrows the direct gaps by under a third of the least one, so the bands are taken not to be inverted by it. Its band edges weren't searched for again with spin–orbit coupling, so its gap with that may be too wide."]}, "run_times": {"relaxation_and_ground_state": ["The learned potential PET-OMat, first guess at the structure, which DFT may not use (36 atoms): 9 s on 4 vCPUs (Intel Xeon).", "Our DFT code, r²SCAN+U single point, 19 runs (36 atoms): from 3.3 min (40 k-points, light settings) to 35 min (40 k-points, spin-polarised, light settings) on 4 vCPUs, summing to 3.7 h.", "Our DFT code, r²SCAN+U single point, 23 runs (spin-polarised): from 2.2 min (36 atoms, 24 k-points) to 38 min (72 atoms, 20 k-points, light settings) on 16 vCPUs, summing to 3.4 h.", "Our DFT code, r²SCAN+U single point, 8 runs (spin-polarised): from 34 s (36 atoms, 96 k-points) to 5.6 min (36 atoms, 40 k-points, light settings) on one H100 GPU, summing to 16 min.", "Our DFT code, r²SCAN+U single point, 3 runs (spin-polarised): from 4.0 min (36 atoms, 80 k-points) to 51 min (72 atoms, 90 k-points) on 32 vCPUs, summing to 64 min.", "Our DFT code, r²SCAN+U search for the lowest filling of the orbitals (36 atoms, 8 k-points, spin-polarised, light settings): 2.4 min on one H100 GPU.", "Our DFT code, r²SCAN+U search for the lowest filling of the orbitals (36 atoms, 6 k-points, spin-polarised, light settings): 2.1 min on 16 vCPUs (AMD EPYC).", "Our DFT code, r²SCAN+U search for the lowest filling of the orbitals (36 atoms, 6 k-points, spin-polarised, light settings): 1.9 min on 4 vCPUs (AMD EPYC 9R45).", "Our DFT code, r²SCAN+U relaxation, 2 runs (36 atoms, 80 k-points, 8 steps): 10 min and 16 min (spin-polarised) on 16 vCPUs.", "Our DFT code, r²SCAN+U relaxation, 3 runs (spin-polarised): from 44 min (36 atoms, 180 k-points, 8 steps) to 2.6 h (72 atoms, 24 k-points, 12 steps) on 32 vCPUs, summing to 5.3 h.", "Our DFT code, r²SCAN+U relaxation (36 atoms, 40 k-points, spin-polarised, 7 steps): 54 s on one H100 GPU.", "Our DFT code, r²SCAN+U relaxation (36 atoms, 40 k-points, spin-polarised, 2 steps): 22 min on 4 vCPUs (Intel Xeon 6975P-C).", "Our DFT code, r²SCAN+U single point, with its SCF unconverged, 6 runs (36 atoms, spin-polarised): from 8.8 min (24 k-points) to 54 min (40 k-points, light settings) on 4 vCPUs, summing to 2.7 h.", "Our DFT code, r²SCAN+U single point, with its SCF unconverged (72 atoms, 90 k-points, spin-polarised): 19 min on 32 vCPUs (AMD EPYC).", "Our DFT code, r²SCAN+U relaxation, with its SCF unconverged, 3 runs (spin-polarised): from 59 s to 83 s (both of those: 36 atoms, 180 k-points) on one H100 GPU, summing to 3.4 min.", "Our DFT code, r²SCAN+U single point with band energies, 4 runs (36 atoms, spin-polarised): from 2.0 min (24 k-points, bands at 17 k-points) to 16 min (180 k-points, bands at 88 k-points) on 16 vCPUs, summing to 37 min.", "Our DFT code, r²SCAN+U+SOC single point with band energies, with its SCF unconverged (36 atoms, 24 k-points, bands at 17 k-points): 57 min on 16 vCPUs (Intel Xeon Platinum 8175M).", "Our DFT code, r²SCAN+U+SOC single point with band energies (36 atoms, 24 k-points, bands at 17 k-points): 21 min on 16 vCPUs (AMD EPYC).", "Together these used 333 vCPU-hours and 22 min of an H100."]}}